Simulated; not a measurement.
{"formula": "Li2CaSiO4", "space_group": "I-42m", "property": "electronic permittivity and Born charges", "method": {"name": "HSE06 perturbation theory, with the ions held, on the structure from r²SCAN", "program": "dft", "known_error": "In our tests of HSE06 on 19 crystals without moments, the electronic permittivity was typically 2% from the measured one, and at worst 35% too low."}, "notes": ["The indices and the reflectance, at normal incidence, hold well below the gap and above the vibrations, and the polarisability is by Clausius and Mossotti's relation. A single permittivity is a mean over directions, and the single index and the reflectance follow from the mean electronic permittivity. The principal indices are listed lowest first, and the birefringence is their spread.", "Tensors have x along a and y in the plane of a and b, and a Born tensor is that of the atom at its site's listed position, with a row for each direction of the field.", "The structure's stability wasn't tested in HSE06.", "The remaining notes are on the crystal's structure and ground state.", "The gap in r²SCAN is typically 20 to 30% too narrow, by our tests."], "values": {"electronic_permittivity": 2.82, "refractive_index": 1.68, "principal_refractive_indices": [1.673, 1.673, 1.692], "birefringence": 0.02, "reflectance_below_the_gap": 0.064, "electronic_polarisability_Å3_per_formula_unit": 7.36, "electronic_permittivity_tensor": [[2.8, 0, 0], [0, 2.8, 0], [0, 0, 2.86]], "born_charges_e": [{"site": "Li", "mean": 1.01, "tensor": [[1.06, 0.04, 0], [-0.04, 1.06, 0], [0, 0, 0.93]]}, {"site": "Ca", "mean": 2.4, "tensor": [[2.35, 0, 0], [0, 2.35, 0], [0, 0, 2.51]]}, {"site": "Si", "mean": 2.99, "tensor": [[3.03, 0, 0], [0, 3.03, 0], [0, 0, 2.91]]}, {"site": "O", "mean": -1.85, "tensor": [[-1.87, -0.37, 0.14], [-0.37, -1.87, 0.14], [0.18, 0.18, -1.82]]}]}, "structure": {"cell": {"a": 5.029, "c": 6.459}, "sites": [["Li", "4d", 0, 0.5, 0.25], ["Ca", "2a", 0, 0, 0], ["Si", "2b", 0, 0, 0.5], ["O", "8i", 0.1905, 0.1905, 0.3571]], "relaxed_in": "r²SCAN", "starting_structure": "a measured one from the Crystallography Open Database"}, "ground_state": {"method": "r²SCAN", "program": "dft", "energy_above_hull_meV_per_atom": 0, "magnetic_order": "none"}, "run_times": {"this_property": ["HSE06 single point (8 atoms, 3×3×3 k-mesh): 5 s on 16 vCPUs (AMD EPYC).", "HSE06 DFPT permittivity and Born charges with their ground state (8 atoms, 3×3×3 k-mesh, further k-points of its own for the field's response): 15 s on 16 vCPUs (AMD EPYC).", "Together these used 5.3 vCPU-minutes."]}}